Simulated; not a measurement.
{"formula": "RuRhPt", "space_group": "I4mm", "property": "optical response and colour of a metal", "method": {"name": "r²SCAN", "program": "dft", "known_error": "In our tests on 21 metals, its reflectance near 633 nm missed the measured one by 4 percentage points in the median, but by 19 to 28 in copper, TiN and AuAl₂, and in an earlier test by 38 in VN."}, "notes": ["The spectrum is that of independent particles, without local fields or spin–orbit coupling. The free electrons' damping isn't calculated, but taken as 0.1 eV. The transitions between bands are smeared by 0.1 eV, and their lifetimes, which would smooth peaks and dips, are left out.", "A reflectance is a flat surface's at normal incidence, and the colour is that of its mirror reflection in daylight. They and ε are means over polarisations. The film is free-standing and has that mean ε, and the sunlight is AM1.5G. The sphere is far smaller than the wavelength, and a value for a range is a mean over photon energy.", "The lowest plasmon is taken as the first energy at which ε₁ rises through zero with an ε₂ under 2, or under 5 if that zero is sharp."], "structure": {"cell": {"a": 2.704, "c": 11.62}, "sites": [["Ru", "2a", 0, 0, 0], ["Rh", "2a", 0, 0, 0.3467], ["Pt", "2a", 0, 0, 0.6689]], "relaxed_in": "r²SCAN", "starting_structure": "a calculated one from the Alexandria database"}, "values": {"unscreened_plasma_energy_of_free_electrons_eV": 7.75, "least_unscreened_plasma_energy_over_polarisations_eV": 6.31, "polarisation_of_plasmon_and_onset": "across c", "lowest_plasmon_eV": null, "interband_onset_eV": null, "reflectance_percent": {"450 nm": 75, "550 nm": 77, "633 nm": 79, "650 nm": 79}, "permittivity_at_633_nm": {"ε1": -32, "ε2": 37}, "interband_ε2": {"0.5 eV": 181, "0.75 eV": 131, "1 eV": 94, "1.25 eV": 75, "1.5 eV": 54, "2 eV": 34, "3 eV": 20, "5 eV": 4.5}, "plasmonic_quality_−ε1/ε2_at_633_nm": 0.87, "colour_CIELAB": {"L*": 90, "a*": 0, "b*": 2, "C*": 2}, "sunlight_absorbed_by_an_opaque_piece_percent": 20, "daylight_through_a_10_nm_film_percent": 10, "width_of_hyperbolic_range_eV": 0.0, "absorption_of_a_small_sphere_in_water_um2_per_um3": {"400 to 700 nm": 6.6, "700 to 1350 nm": 1.5}, "mean_interband_ε2_from_800_to_2500_nm": 101}, "ground_state": {"method": "r²SCAN", "program": "dft", "energy_above_hull_meV_per_atom": 8, "magnetic_order": "none"}, "notes_on_the_results": {"notes": ["The free electrons' plasma energy is 7.75 eV (8.4 across c and 6.3 along c). The plasmon is given for light polarised across c, where the crystal conducts best. That polarisation's ε₁ first rises through zero at 9.47 eV, but with an ε₂ of 2.4 that is too damped to count as a plasmon. With such a loss a zero counts only if its width is under a fifth of its energy, and this one's width is 4.27 eV. That polarisation has no plasmon up to 24 eV.", "For light polarised across c, the ε₂ of the transitions between bands is already over 1 at 0.3 eV, the lowest energy that is looked at, so no onset is given.", "The absorption of a small sphere of it in water has no strong, clear peak between 0.5 and 5 eV, but rises to 65 μm² per μm³ by 5 eV. The sphere's plasmon needs ε₁ near −3.5 and a small ε₂."]}, "run_times": {"this_property": ["r²SCAN single point with independent-particle optics (3 atoms, 1,600 k-points, 29 empty bands): 3.2 min on 4 vCPUs (AMD EPYC)."]}}